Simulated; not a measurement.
{"formula": "Sr2GaAlSe5", "space_group": "Cmc2_1", "property": "relaxed structure and formation energy", "method": {"name": "r²SCAN+rVV10", "program": "dft"}, "notes": ["A learned potential took the relaxation's first steps, and DFT finished it. No distortion of lower symmetry was looked for, except any that an order of spins or orbitals brings, so the crystal may be unstable against one.", "The hull is built from a list of measured and predicted phases of these elements, in the same method. Most of those were relaxed by a learned potential and then loosely by DFT, which in a few left the potential's cell as it was.", "A label such as Sr1 counts that element's sites, in the structure's order.", "Our list of phases has no other structure of this formula, so none was compared.", "The gap in r²SCAN+rVV10 is typically 20 to 30% too narrow, by our tests."], "structure": {"cell": {"a": 3.889, "b": 18.713, "c": 12.404}, "sites": [["Sr", "4a", 0, 0.1156, 0], ["Sr", "4a", 0, 0.1231, 0.3794], ["Ga", "4a", 0, 0.4371, 0.2329], ["Al", "4a", 0, 0.2265, 0.6575], ["Se", "4a", 0, 0.0429, 0.6222], ["Se", "4a", 0, 0.2835, 0.0216], ["Se", "4a", 0, 0.3114, 0.2926], ["Se", "4a", 0, 0.3525, 0.687], ["Se", "4a", 0, 0.4956, 0.4007]], "relaxed_in": "r²SCAN+rVV10", "before_relaxation": {"source": "a calculated one from the Alexandria database", "space_group": "Cmc2_1", "cell": {"a": 3.931, "b": 19.024, "c": 12.556}, "sites": [["Sr", "4a", 0, 0.1152, 0], ["Sr", "4a", 0, 0.1222, 0.3773], ["Ga", "4a", 0, 0.4363, 0.2294], ["Al", "4a", 0, 0.226, 0.6537], ["Se", "4a", 0, 0.0429, 0.6179], ["Se", "4a", 0, 0.2823, 0.0176], ["Se", "4a", 0, 0.3116, 0.2877], ["Se", "4a", 0, 0.3512, 0.6853], ["Se", "4a", 0, 0.4948, 0.3979]]}}, "values": {"formation_energy_eV_per_atom": -1.515, "energy_above_hull_meV_per_atom": 67, "cohesive_energy_eV_per_atom": 4.2, "band_gap_eV": 1.79, "gap_is_direct": false, "least_direct_gap_eV": 1.85, "density_g_per_cm3": 4.91, "volume_Å3_per_atom": 25.07, "magnetic_order": "none", "dimensions_of_bonding": 3, "is_polar": true, "nearest_neighbours_Å": {"Ga–Se": 2.35, "Al–Se": 2.39, "Sr–Se": 3.08}, "neighbours": {"Sr1 and Sr2": "8 Se at 3.08 to 3.69 Å", "Ga": "4 Se (1 at 2.35, 2 at 2.41 and 1 at 2.46 Å) [GaSe₄ tetrahedron, angles 100 to 116°]", "Al": "5 Se (1 at 2.39, 2 at 2.58 and 2 at 2.66 Å) [AlSe₅ square pyramid]", "Se1": "2 Ga at 2.41 Å (108° apart) and 2 Sr at 3.33 and 3.36 Å", "Se2": "2 Al at 2.58 Å (98° apart) and 3 Sr at 3.15 Å", "Se3": "1 Ga at 2.46 Å, 2 Al at 2.66 Å and 3 Sr (2 at 3.50 and 1 at 3.69 Å)", "Se4": "1 Al at 2.39 Å and 4 Sr (2 at 3.08 and 2 at 3.11 Å)", "Se5": "1 Ga at 2.35 Å and 4 Sr (2 at 3.09 and 2 at 3.10 Å)"}, "shortest_distances_of_other_pairs_Å": {"Ga–Al": 3.75, "Sr–Sr": 3.89, "Ga–Ga": 3.89, "Al–Al": 3.89, "Sr–Al": 3.95, "Sr–Ga": 3.97}, "lowest_mixture_of_other_formulas": [{"formula": "SrAl2Se4", "space_group": "Cccm", "share_of_atoms": 0.389, "formation_energy_eV_per_atom": -1.468, "structure_is_from": "the Materials Project"}, {"formula": "SrGa2Se4", "space_group": "Fddd", "share_of_atoms": 0.389, "formation_energy_eV_per_atom": -1.235, "structure_is_from": "OQMD"}, {"formula": "SrSe", "space_group": "Fm-3m", "share_of_atoms": 0.222, "formation_energy_eV_per_atom": -2.388, "structure_is_from": "the Materials Project"}], "energy_above_that_mixture_meV_per_atom": 67}, "notes_on_the_results": {"notes": ["Through its 8 Se, Sr1 shares faces with 3 Sr, edges with 3 Sr, 2 Ga and 3 Al, and corners with 4 Sr, 2 Ga and 2 Al. Through its 8 Se, Sr2 shares faces with 3 Sr, edges with 3 Sr and 3 Al, and corners with 4 Sr, 5 Ga and 2 Al. Through its 4 Se, Ga shares edges with 2 Sr, and corners with 7 Sr, 2 Ga (Ga–Se–Ga 108°) and 2 Al. Through its 5 Se, Al shares edges with 6 Sr and 2 Al, and corners with 4 Sr and 2 Ga.", "The formation energy is relative to fcc Sr (ferromagnetic in r²SCAN+rVV10, unlike the real metal; the moments lower that metal by about 8 meV per Sr atom), α-Ga, fcc Al and trigonal Se.", "No moments survive from a start with parallel spins.", "The band gap is indirect, from Γ to the zone-boundary point k = (0, 1, 0). The least direct gap lies at Γ. Here k is in the reciprocal axes of the conventional cell."], "on_the_method": {"known_error": "On compounds with a large volume per atom in our tests, it missed measured formation enthalpies by 0.06 eV per atom and volumes by 1.7% on average. Its competing phases and elements may have used any of our builds. Put on one zero, their energies agreed within 0.13 meV per atom in nine of ten, but about one magnetic run in fifty ended in another state."}}, "run_times": {"relaxation_and_ground_state": ["The learned potential PET-MAD, first guess at the structure, which DFT may not use (18 atoms): 16 s on 4 vCPUs (AMD EPYC).", "r²SCAN+rVV10 single point (18 atoms, 20 k-points, spin-polarised): 32 s on 4 vCPUs (AMD EPYC).", "r²SCAN+rVV10 single point (18 atoms, 80 k-points): 16 s on 16 vCPUs (AMD EPYC).", "r²SCAN+rVV10 relaxation (18 atoms, 20 k-points, 6 steps): 16 s on 16 vCPUs (AMD EPYC).", "r²SCAN+rVV10 single point with band energies (18 atoms, 20 k-points, bands at 48 k-points): 18 s on 16 vCPUs (AMD EPYC).", "r²SCAN+rVV10 single point with band energies (18 atoms, 20 k-points, bands at 8 k-points): 21 s on 4 vCPUs (AMD EPYC).", "Together these used 18 vCPU-minutes."]}}